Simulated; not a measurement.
{"subject": "3C-SiC with V on 1.56% of the Si sites (7.6×10²⁰ cm⁻³)", "series": ["Dopants on 1.56% of the Si sites of 3C-SiC (7.6×10²⁰ cm⁻³)", "V on Si in 3C-SiC"], "host": {"name": "3C-SiC", "space_group": "F-43m", "conventional_vectors_ang": {"a": [4.357, 0.0, 0.0], "b": [0.0, 0.0, 4.357], "c": [0.0, -4.357, 0.0]}, "about": "Its lattice was relaxed beforehand in our DFT code, with r²SCAN.", "conduction_edge_at": "X", "valence_edge_at": "Γ"}, "cell": {"about": "One neutral dopant in a periodic cell with the undoped lattice, so the dopants form an ordered array, all of them substitutional, with no pairs, clusters or compensating defects. It doesn't show whether so much can be dissolved, or how much of it would be active in a real sample. In particular, one neutral dopant can't form a negative DX centre by taking another's electron.", "formula": "Si63C64V", "nearest_dopants_apart_ang": 12.3, "vectors_ang": [[0.0, 8.713, 8.713], [8.713, 0.0, 8.713], [8.713, 8.713, 0.0]]}, "structure": {"method": "r²SCAN in VASP 6.6.1 (our patched build), on a k-mesh of 3×3×3, through Γ, with our own optimiser. PBEsol first relaxed 6 starts with no symmetry in a cell of 64 atoms: the dopant on its site, with its neighbours moved out or in, with a bond broken in either of two ways, and shaken. r²SCAN then relaxed the lowest few there, each with the symmetry that it nearly had, and the best once more with no symmetry and a bond stretched. The lowest, and up to three others that might be lower at this concentration, were then relaxed in this cell. A form with less symmetry is taken only if it's lower by about 0.03 eV. In r²SCAN, a dopant whose valence differs from the replaced atom's began with a moment, and unless one is given lost it, or was lower without it. A hybrid's own relaxation, which wasn't run, might trap a carrier that this leaves free.", "site": "Si site, beside 4 C", "point_group": "-42m", "keeps_the_site's_symmetry": false, "dopant's_move_ang": 0.0, "bonds_ang": ["C 1.965", "C 1.965", "C 1.965", "C 1.965"], "moment_bohr_magnetons": 1.0, "the_replaced_atom's_bonds_ang": ["C 1.887", "C 1.887", "C 1.887", "C 1.887"], "atoms_near_the_dopant_ang": ["V 0.000 0.000 0.000", "C 1.128 -1.128 -1.149", "C 1.128 1.128 1.149", "C -1.127 -1.127 1.149", "C -1.127 1.128 -1.149", "Si 2.181 2.181 0.000", "Si -2.181 -2.181 0.000", "Si -2.181 2.181 0.000", "Si 2.181 -2.181 0.000", "Si 2.190 -0.004 2.192", "Si 0.004 -2.190 2.192", "Si -2.190 -0.004 -2.192", "Si 0.004 2.190 -2.192", "Si -0.004 2.190 2.192", "Si -2.190 0.004 2.192", "Si -0.004 -2.190 -2.192", "Si 2.190 0.004 -2.192", "C 3.268 1.090 -1.089", "C -1.090 -3.268 -1.089", "C 3.268 -1.090 1.089", "C 1.090 -3.268 1.089", "C 1.090 3.268 -1.089", "C -3.268 -1.090 -1.089", "C -1.090 3.268 1.089", "C -3.268 1.090 1.089", "C 1.092 -1.092 3.275", "C -1.092 1.092 3.275", "C -1.092 -1.092 -3.275", "C 1.092 1.092 -3.275"], "other_forms": [{"energy_over_it_eV": 0.12, "site": "Si site, beside 4 C", "point_group": "-43m", "keeps_the_site's_symmetry": true, "dopant's_move_ang": 0.0, "bonds_ang": ["C 1.963", "C 1.963", "C 1.963", "C 1.963"], "moment_bohr_magnetons": 1.0}], "notes": ["Another site or form lies close, and the other methods might prefer it."]}, "lattice_strain": {"method": "r²SCAN in VASP 6.6.1 (our patched build): the doped cell's stress, less the undoped cell's and corrected for the plane waves' cutoff and the forces left on its atoms, over the host's stiffness. This is the strain that would free the cell, to first order, averaged over the dopant's orientations. It includes the free carriers' own effect. The bands below are at the undoped lattice, and the gap's further change is the undoped host's under this strain, in r²SCAN.", "known_error": "Against measured lattices, for 17 dopants in Si, Ge, diamond, GaAs, GaSb and two oxides, the median error in the strain over the dopants' density was 0.25 Å³, or 9%, with every sign right, which passed our check. In those oxides, Nb's in SrTiO₃ was 1% too large, and Sn's in In₂O₃ 37% too small. It has no layered host.", "mean_linear_strain_percent": 0.099, "linear_strain_over_the_dopants'_density_ang3": 1.31, "gap's_further_change_eV": 0.002}, "bands": {"method": "Each method is a self-consistent run in VASP 6.6.1 (our patched build) on the structure above, with a Gaussian smearing of 0.08 eV and no spin–orbit coupling. Our own script unfolds its orbitals by projecting them on the host's Bloch states. A doped cell's band edge is where most of the weight of the host's edge state has gone, so the dopant's own states may lie in the gap beyond it. Where the dopant splits degenerate states, an edge or valley is the mean of those that fold onto one k-point of the cell. Changes are from the same cell with no dopant, and an edge's own shift is against the mean potential at the cores of the host's atoms beyond the dopant's neighbours. A share on an atom is that of the weight within all the atoms' spheres. Carriers count as free where over half of their orbital (or 35%, if that gives a whole number of them) lies on the host's few states nearest the edge, or nearly all on its nearest dozen, and the edge itself holds some. Two filled orbitals that share one such state evenly count as one. The plane waves reach 430 eV, with the PAW files C_GW, Si_GW and V_sv. Levels are from the doped cell's valence edge, and their ranges are over the k-points that were run. The dopant's own are the states with over a quarter of their weight on it, within the energies that were looked at.", "known_error": "Which of a dopant's carriers are bound, and its own levels, weren't checked against measurements, and one dopant in a cell can't be a mixture of charge states. Mo on 6.25% of In₂O₃'s In sites has no free electrons here in HSE06, though measured Mo-doped films have 2 to 5×10²⁰ cm⁻³. In our tests on F in ZnO and Al in Si, a cutoff of 620 eV with finer grids moved the meta-GGAs' change of gap, Fermi level and mass by at most 1%. For Al in 54 atoms of Si, a finer k-mesh moved HSE06's by 3%, 1% and under 1%. The array's shape matters. For 147 dopants in two shapes of cell, scaled to one concentration, r²SCAN's change of gap differed by a median of 0.012 eV (28% of it), and for one in ten by over 0.04 eV, or more than its own size. ", "r²SCAN, a meta-GGA": {"k_mesh": "3×3×3, through Γ", "spin": "It was started with a moment, and the array's moments are all parallel. An edge's level is the two spins' mean.", "outcome": "It gives no free carriers.", "moment_bohr_magnetons": {"cell": 1.0, "in_the_dopant's_sphere": 0.96, "in_its_neighbours'": -0.08}, "undoped_gap_eV": 1.72, "gap_change_eV": 0.048, "conduction_edge": {"shift_eV": -0.001, "weight_kept_percent": 94, "on_the_dopant_percent": 4.6, "minority_spin_over_majority_eV": 0.011}, "valence_edge": {"shift_eV": -0.049, "weight_kept_percent": 96, "on_the_dopant_percent": 1.0, "minority_spin_over_majority_eV": 0.003}, "gap_between_the_cell's_filled_and_empty_bands_at_the_k_points_run_eV": 0.486, "conduction_band_at_the_level_that_one_electron_for_each_dopant_would_reach": {"slope_over_the_undoped_band's": 0.89, "at_each_pair_of_k_points": [0.9, 0.88], "with_only_the_seven_nearest_put_down_to_the_array": 0.88, "with_the_array's_own_slowing": 0.87, "weight_kept_percent": 88, "on_the_dopant_percent": 12.0, "mostly_in_its_shell": "d", "on_the_replaced_atom_when_undoped_percent": 1.1}, "impurity_bands_in_the_gap": [{"spin": "majority", "mean_eV": 1.22, "range_eV": [1.15, 1.28], "filled_percent": 100, "on_the_dopant_percent": 82, "on_its_neighbours_percent": 4, "can_hold_electrons": 1}], "dopant's_own_levels": [{"shell": "d", "lies": "in the gap", "spin": "majority", "mean_eV": 1.22, "range_eV": [1.15, 1.28], "filled_percent": 100, "on_the_dopant_percent": 82}, {"shell": "d", "lies": "in the conduction band", "spin": "majority", "mean_eV": 1.86, "range_eV": [1.79, 1.9], "filled_percent": 0, "on_the_dopant_percent": 84}, {"shell": "d", "lies": "in the conduction band", "spin": "majority", "mean_eV": 2.98, "range_eV": [2.46, 3.59], "filled_percent": 0, "on_the_dopant_percent": 40}, {"shell": "d", "lies": "in the conduction band", "spin": "minority", "mean_eV": 3.14, "range_eV": [2.42, 3.93], "filled_percent": 0, "on_the_dopant_percent": 54}], "energies_looked_at_eV": [-1.2, 5.3], "notes": ["The cell's own gap is narrower than that between these edges, since other states lie between them."]}, "TASK, a meta-GGA made for band gaps": {"k_mesh": "3×3×3, through Γ", "spin": "It was started with a moment, and the array's moments are all parallel. An edge's level is the two spins' mean.", "outcome": "It gives no free carriers.", "moment_bohr_magnetons": {"cell": 1.0, "in_the_dopant's_sphere": 1.1, "in_its_neighbours'": -0.16}, "undoped_gap_eV": 1.99, "gap_change_eV": 0.045, "conduction_edge": {"shift_eV": -0.005, "weight_kept_percent": 93, "on_the_dopant_percent": 5.2, "minority_spin_over_majority_eV": 0.024}, "valence_edge": {"shift_eV": -0.05, "weight_kept_percent": 96, "on_the_dopant_percent": 1.0, "minority_spin_over_majority_eV": 0.005}, "gap_between_the_cell's_filled_and_empty_bands_at_the_k_points_run_eV": 0.527, "conduction_band_at_the_level_that_one_electron_for_each_dopant_would_reach": {"slope_over_the_undoped_band's": 0.87, "at_each_pair_of_k_points": [0.87, 0.87], "with_only_the_seven_nearest_put_down_to_the_array": 0.86, "with_the_array's_own_slowing": 0.85, "weight_kept_percent": 86, "on_the_dopant_percent": 15.0, "mostly_in_its_shell": "d", "on_the_replaced_atom_when_undoped_percent": 1.1}, "impurity_bands_in_the_gap": [{"spin": "majority", "mean_eV": 1.36, "range_eV": [1.29, 1.41], "filled_percent": 100, "on_the_dopant_percent": 82, "on_its_neighbours_percent": 4, "can_hold_electrons": 1}], "dopant's_own_levels": [{"shell": "d", "lies": "in the gap", "spin": "majority", "mean_eV": 1.36, "range_eV": [1.29, 1.41], "filled_percent": 100, "on_the_dopant_percent": 82}, {"shell": "d", "lies": "in the gap", "spin": "majority", "mean_eV": 2.01, "range_eV": [1.94, 2.04], "filled_percent": 0, "on_the_dopant_percent": 85}, {"shell": "d", "lies": "in the conduction band", "spin": "majority", "mean_eV": 3.18, "range_eV": [2.71, 3.87], "filled_percent": 0, "on_the_dopant_percent": 44}, {"shell": "d", "lies": "in the conduction band", "spin": "minority", "mean_eV": 3.56, "range_eV": [2.82, 4.35], "filled_percent": 0, "on_the_dopant_percent": 54}], "energies_looked_at_eV": [-1.2, 5.5], "notes": ["The cell's own gap is narrower than that between these edges, since other states lie between them."]}, "LAK, a meta-GGA made for gaps and bonding": {"k_mesh": "3×3×3, through Γ", "spin": "It was started with a moment, and the array's moments are all parallel. An edge's level is the two spins' mean.", "outcome": "It gives no free carriers.", "moment_bohr_magnetons": {"cell": 1.0, "in_the_dopant's_sphere": 0.99, "in_its_neighbours'": -0.09}, "undoped_gap_eV": 2.134, "gap_change_eV": 0.03, "conduction_edge": {"shift_eV": -0.018, "weight_kept_percent": 93, "on_the_dopant_percent": 6.4, "minority_spin_over_majority_eV": 0.017}, "valence_edge": {"shift_eV": -0.049, "weight_kept_percent": 96, "on_the_dopant_percent": 1.0, "minority_spin_over_majority_eV": 0.003}, "gap_between_the_cell's_filled_and_empty_bands_at_the_k_points_run_eV": 0.792, "conduction_band_at_the_level_that_one_electron_for_each_dopant_would_reach": {"slope_over_the_undoped_band's": 0.84, "at_each_pair_of_k_points": [0.84, 0.84], "with_only_the_seven_nearest_put_down_to_the_array": 0.83, "with_the_array's_own_slowing": 0.81, "weight_kept_percent": 82, "on_the_dopant_percent": 18.0, "mostly_in_its_shell": "d", "on_the_replaced_atom_when_undoped_percent": 1.2}, "impurity_bands_in_the_gap": [{"spin": "majority", "mean_eV": 1.2, "range_eV": [1.14, 1.25], "filled_percent": 100, "on_the_dopant_percent": 82, "on_its_neighbours_percent": 4, "can_hold_electrons": 1}], "dopant's_own_levels": [{"shell": "d", "lies": "in the gap", "spin": "majority", "mean_eV": 1.2, "range_eV": [1.14, 1.25], "filled_percent": 100, "on_the_dopant_percent": 82}, {"shell": "d", "lies": "in the gap", "spin": "majority", "mean_eV": 2.11, "range_eV": [2.04, 2.14], "filled_percent": 0, "on_the_dopant_percent": 85}, {"shell": "d", "lies": "in the conduction band", "spin": "majority", "mean_eV": 3.16, "range_eV": [2.52, 3.93], "filled_percent": 0, "on_the_dopant_percent": 44}, {"shell": "d", "lies": "in the conduction band", "spin": "minority", "mean_eV": 3.42, "range_eV": [2.72, 4.04], "filled_percent": 0, "on_the_dopant_percent": 57}], "energies_looked_at_eV": [-1.2, 5.7], "notes": ["The cell's own gap is narrower than that between these edges, since other states lie between them."]}, "no_result": {"HSE06": "It wasn't run in this cell."}, "agreement": "The methods agree on the number of free carriers. At the undoped lattice the gap widens in r²SCAN, TASK and LAK."}, "run_times": ["PBEsol relaxation of a doped cell in VASP, 6 runs (64 atoms): 326 to 589 s each on 8 vCPUs (AMD EPYC).", "r²SCAN relaxation of a doped cell in VASP, 4 runs (64 atoms): 327 to 910 s each on 16 vCPUs (AMD EPYC, Intel Xeon).", "r²SCAN relaxation of a doped cell in VASP, 3 runs (64 to 128 atoms): 1,254 to 2,475 s each on 32 vCPUs (AMD EPYC).", "r²SCAN bands of the doped cell in VASP (128 atoms): 1,375 s on 32 vCPUs (AMD EPYC).", "r²SCAN bands of the undoped cell in VASP (128 atoms): 610 s on 32 vCPUs (AMD EPYC).", "TASK bands of the doped cell in VASP (128 atoms): 1,879 s on 32 vCPUs (Intel Xeon).", "TASK bands of the undoped cell in VASP (128 atoms): 574 s on 32 vCPUs (AMD EPYC).", "LAK bands of the doped cell in VASP (128 atoms): 1,053 s on 32 vCPUs (Intel Xeon).", "LAK bands of the undoped cell in VASP (128 atoms): 534 s on 32 vCPUs (AMD EPYC).", "r²SCAN stress of the doped cell in VASP (128 atoms): 1,558 s on 32 vCPUs (AMD EPYC).", "r²SCAN stress of the undoped cell in VASP (128 atoms): 735 s on 32 vCPUs (AMD EPYC)."]}